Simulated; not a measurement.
{"formula": "RbPuP2S7", "space_group": "P2_1/c", "property": "relaxed structure and formation energy", "method": {"name": "r²SCAN", "program": "dft", "known_error": "On compounds of Pa to Cm in our tests, with or without rVV10, it missed over 50 measured formation enthalpies by 0.07 to 0.08 eV per atom and 147 volumes by 2.2% on average."}, "notes": ["The values with spin–orbit coupling rest on a further run, with no atom moved and the spins started along c. All the others leave it out. With Pa to Cm we haven't tested the coupling's effect on the formation energy against measurement, and it can differ much between functionals and between programs.", "The hull is built from a list of measured and predicted phases of these elements, in the same method. Most of those were relaxed by a learned potential and then loosely by DFT, which in a few left the potential's cell as it was.", "In our tests the cohesive energies of Th to Cm missed by up to 1 eV per atom.", "The density takes Pu's mass number as 244.", "A label such as P1 counts that element's sites, in the structure's order.", "Our list of phases has no other structure of this formula, so none was compared.", "A partly filled 5f shell has several states in r²SCAN, and a calculation can end in one that is up to 0.1 eV per atom above the lowest, with another gap and another ranking of the magnetic orders.", "The moments on plutonium are the spins alone, without the orbital moment, which opposes the spin and is usually as large or larger. The real moments on plutonium, and their order, may be quite different, or they may vanish. With five 5f electrons plutonium's real moment is about 1 μB at most, and with six it is zero, so a larger spin here doesn't mean a larger real moment.", "Plutonium has no stable isotope, so this crystal is radioactive.", "With spin–orbit coupling a gap in r²SCAN is usually too narrow, so it needn't be nearer the real one than the gap without.", "r²SCAN can choose the wrong magnetic order, or give one to a crystal that really has none."], "caution": "Some of these results are doubtful; see the notes after them.", "values": {"formation_energy_eV_per_atom": -1.022, "energy_above_hull_meV_per_atom": 0, "cohesive_energy_eV_per_atom": 3.88, "band_gap_eV": 0.92, "gap_is_direct": false, "least_direct_gap_eV": 0.94, "density_g_per_cm3": 3.61, "volume_Å3_per_atom": 25.73, "magnetic_order": "ferromagnetic", "kind_of_order_is_decided_in_this_method": false, "net_moment_μB_per_formula_unit": 5.0, "formation_energy_with_spin_orbit_eV_per_atom": -1.011, "band_gap_with_spin_orbit_eV": 0.82, "dimensions_of_bonding": 3, "is_polar": false, "nearest_neighbours_Å": {"P–S": 2.01, "Pu–S": 2.88, "Rb–S": 3.38}, "neighbours": {"Rb": "9 S at 3.38 to 3.96 Å [1 more S at 4.54 Å]", "Pu": "8 S at 2.88 to 3.05 Å", "P1 and P2": "4 S at 2.01 to 2.14 Å", "S1": "1 P at 2.01 Å, 1 Pu at 2.95 Å and 2 Rb at 3.51 and 3.96 Å", "S2, S3 and S5": "1 P at 2.01 to 2.03 Å, 1 Pu at 2.88 to 2.93 Å and 2 Rb at 3.38 to 3.60 Å", "S4": "2 P at 2.13 and 2.14 Å (111° apart) and 1 Rb at 3.56 Å", "S6 and S7": "1 P at 2.03 Å and 2 Pu at 2.96 to 3.05 Å"}, "shortest_distances_of_other_pairs_Å": {"Rb–P": 4.21}, "lowest_mixture_of_other_formulas": [{"formula": "PuPS4", "space_group": "P2_1/c", "share_of_atoms": 0.545, "formation_energy_eV_per_atom": -1.118, "structure_is_by_analogy": true}, {"formula": "Rb2P2S6", "space_group": "Immm", "share_of_atoms": 0.455, "formation_energy_eV_per_atom": -0.817, "structure_is_from": "the Materials Project"}], "energy_above_that_mixture_meV_per_atom": -41}, "measured": ["Measured at an unlisted temperature: a = 9.801 Å, b = 12.398 Å, c = 9.026 Å and β = 90.56° (Hess et al., Journal of the American Chemical Society 124, 1327, 2002; COD 4124501). The relaxed volume is 3.2% larger. In the measured cell, the relaxed fractional coordinates put every atom within 0.09 Å of its measured place.", "Measured: volume 24.93 Å³/atom (diffraction)."], "structure": {"cell": {"a": 9.978, "b": 12.496, "c": 9.082, "beta": 90.63}, "sites": [["Rb", "4e", 0.0999, 0.1961, 0.1334], ["Pu", "4e", 0.3627, 0.6406, 0.609], ["P", "4e", 0.2339, 0.6035, 0.9778], ["P", "4e", 0.3155, 0.036, 0.8035], ["S", "4e", 0.1411, 0.5587, 0.79], ["S", "4e", 0.1428, 0.7086, 0.1112], ["S", "4e", 0.1707, 0.525, 0.4314], ["S", "4e", 0.2533, 0.0503, 0.5792], ["S", "4e", 0.3523, 0.1915, 0.8526], ["S", "4e", 0.4147, 0.6673, 0.928], ["S", "4e", 0.4813, 0.5572, 0.3231]], "relaxed_in": "r²SCAN", "before_relaxation": {"source": "a measured one from the Crystallography Open Database", "space_group": "P2_1/c", "cell": {"a": 9.801, "b": 12.398, "c": 9.026, "beta": 90.56}, "sites": [["Rb", "4e", 0.1061, 0.1953, 0.1327], ["Pu", "4e", 0.3591, 0.6428, 0.6068], ["P", "4e", 0.2284, 0.602, 0.9773], ["P", "4e", 0.3173, 0.0348, 0.8011], ["S", "4e", 0.1324, 0.5579, 0.79], ["S", "4e", 0.135, 0.706, 0.1122], ["S", "4e", 0.168, 0.5262, 0.4262], ["S", "4e", 0.2544, 0.0522, 0.5761], ["S", "4e", 0.3544, 0.191, 0.8539], ["S", "4e", 0.412, 0.6682, 0.9264], ["S", "4e", 0.4858, 0.5595, 0.32]]}}, "notes_on_the_results": {"notes": ["DFT reaches this structure both by itself and after a learned potential has taken the relaxation's first steps. No distortion of lower symmetry was looked for, except any that an order of spins or orbitals brings, so the crystal may be unstable against one.", "Through its 8 S, Pu shares edges with 1 Pu and 4 P, and corners with 2 Pu. Through its 4 S, each P shares edges with 2 Pu, and a corner with 1 P (P–S–P 111°). That count leaves out Rb.", "The formation energy is relative to bcc Rb, distorted δ-Pu (not its usual form, antiferromagnetic in r²SCAN, unlike the real metal), black P (measured enthalpies usually start from red P or else from white P, which lies higher) and orthorhombic S₈.", "The relaxed crystal is itself among the listed phases, one from the Materials Project, and the Materials Project or the COD lists a sample in its space group.", "The magnetic order is undecided, since the lowest states are too close to rank with confidence.", "The band gap is indirect, from the zone-boundary point k = (0.5, 0, 0) to a point near k = (0.4, 0.01, −0.42). At their nearest, the two edges' k-points lie 0.30 Å⁻¹ apart. Both edges of the gap belong to the majority spin. The least direct gap within one spin lies at a point near k = (0.5, 0, −0.17). r²SCAN puts the filled 5f levels of plutonium too high and the empty ones too low, so the real gap may be much wider than r²SCAN's. Here k is in the reciprocal axes of the conventional cell.", "Its band edges weren't searched for again with spin–orbit coupling, so its gap with that may be too wide."]}, "run_times": {"relaxation_and_ground_state": ["The learned potential PET-OMat, first guess at the structure, which DFT may not use (44 atoms): 13 s on 4 vCPUs (AMD EPYC).", "r²SCAN single point, 21 runs (spin-polarised): from 63 s to 17 min (both of those: 44 atoms, 24 k-points, light settings) on 16 vCPUs (AMD EPYC), summing to 68 min.", "r²SCAN relaxation, 2 runs (44 atoms, spin-polarised): 6.6 min (12 k-points, 6 steps) and 10 min (24 k-points, 7 steps) on 16 vCPUs (AMD EPYC).", "r²SCAN single point, with its SCF unconverged (44 atoms, 24 k-points, spin-polarised, light settings): 8.7 min on 16 vCPUs (AMD EPYC).", "r²SCAN single point with band energies, 3 runs (44 atoms, spin-polarised): from 2.1 min (12 k-points, bands at 22 k-points) to 4.3 min (32 k-points, bands at 56 k-points) on 16 vCPUs (AMD EPYC), summing to 10 min.", "r²SCAN+SOC single point with band energies (44 atoms, 12 k-points, bands at 22 k-points): 42 min on 16 vCPUs (AMD EPYC).", "Together these used 39 vCPU-hours."]}}